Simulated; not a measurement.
{"formula": "Sc4CoPt2Zn", "space_group": "R-3m", "property": "orbital make-up of the electronic states", "method": {"name": "r²SCAN, with Löwdin's projections of the states", "program": "our DFT code", "known_error": "In our tests on 61 crystals, our DFT code and VASP agreed within 0.05 eV on a centre and 1 point on a share nine times in ten, but another choice of orbitals often changes a share by 10 to 60% of itself, and typically moves a centre by 0.1 eV, or by 0.3 for an early metal's d and 0.7 for a metal's p."}, "notes": ["Our DFT code projects the states on free atoms' orbitals, made orthogonal by Löwdin's method, and our own script averages over energy, so counts and shares are approximate.", "A shell's centre is the mean energy of the middle 80% of its filled states, over all its element's atoms, and its marks are the means around their 10% and 90% points. Its count includes its share of the bonds, so a formally empty shell has one too.", "In our tests against measurement (in arXiv:1505.05245 and arXiv:2007.11150), r²SCAN put the d states of Zn and Cd 1.6 to 3.2 eV too high.", "Energies are from the Fermi level, and states are counted down to −12 eV, or −17 for Sc 3d and Zn 3d. A shell may have gaps between its marks, so its centre is a mean and needn't be a level. Weight in a distant band can pull a mark far out, and the centre too.", "Densities of states are of both spins, and are converged to about 5%, except beside narrow peaks and in dips. Those at the Fermi level are averaged over about 0.1 eV, so beside a steep edge they take in its tail.", "The rest of the states lies in shells that aren't named, such as most elements' outer s, or in no orbital, as between the atoms. Most metals' empty p shells aren't projected on, so their neighbours' counts and shares take in part of that weight.", "The d shell of Sc is wide enough to take in part of the neighbours' states, so its weight in the filled states and at the Fermi level can be too high.", "These states are calculated without spin–orbit coupling, which would split Pt 5d.", "The remaining notes are on the crystal's structure and ground state.", "r²SCAN puts the magnetic metals Cr, Fe and Co too low in energy beside many of their compounds, so one that has been made can seem unstable, most of all where that element is among its competing phases.", "r²SCAN can give a metal moments that are too large, or that the real one lacks, and can choose the wrong order."], "structure": {"cell": {"a": 4.611, "c": 22.648}, "sites": [["Sc", "6c", 0, 0, 0.122], ["Sc", "6c", 0, 0, 0.3725], ["Co", "3a", 0, 0, 0], ["Pt", "6c", 0, 0, 0.2497], ["Zn", "3b", 0, 0, 0.5]], "relaxed_in": "r²SCAN", "starting_structure": "a calculated one from the Alexandria database"}, "values": {"filled_shells": {"Sc 3d": {"electrons_per_atom": 1.9, "centre_eV": -2.36, "lower_mark_eV": -4.8, "upper_mark_eV": -0.5}, "Co 3d": {"electrons_per_atom": 7.8, "centre_eV": -2.14, "lower_mark_eV": -3.6, "upper_mark_eV": -1.3}, "Pt 5d": {"electrons_per_atom": 9.0, "centre_eV": -3.97, "lower_mark_eV": -4.6, "upper_mark_eV": -2.9}, "Zn 3d": {"electrons_per_atom": 9.9, "centre_eV": -7.52, "lower_mark_eV": -7.6, "upper_mark_eV": -7.5}}, "states_at_the_fermi_level_per_eV_per_atom": 0.41, "mean_states_per_eV_per_atom_in_ranges_from_the_fermi_level": {"−1.5 to 0 eV": 0.64, "−0.3 to 0 eV": 0.39, "0 to 0.3 eV": 0.44, "0 to 1.5 eV": 0.84}, "shares_at_the_fermi_level_percent": {"Sc 3d": 47, "Pt 5d": 10, "Co 3d": 5, "the rest": 38}, "states_at_the_fermi_level_per_eV_per_atom_of_its_element": {"Sc 3d": 0.38, "Co 3d": 0.16, "Pt 5d": 0.16, "Zn 3d": 0.008}}, "ground_state": {"method": "r²SCAN", "program": "our DFT code", "energy_above_hull_meV_per_atom": 5, "magnetic_order": "antiferromagnetic"}, "notes_on_the_results": {"notes": ["Within 1.5 eV of the Fermi level the density of states, per eV and atom and averaged over about 0.1 eV, is highest (1.81) at the lower end of that range. Within 1.5 eV of the Fermi level it is lowest (0.38) at −0.10 eV."]}, "run_times": {"this_property": ["Our DFT code, r²SCAN single point with density of states (16 atoms, 200 k-points, 1,134-point k-mesh for the density of states, spin-polarised): 1.7 min on 16 vCPUs (AMD EPYC)."]}}